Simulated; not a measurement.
{"material": "amorphous GeSiO₄ on 4H-SiC", "family": "amorphous insulators on GaN and silicon carbide", "design": {"channel": "4H-SiC", "host": "Ge", "guest": "Si", "share": 0.5, "nitrogen": 0}, "what": "one cell of amorphous GeSiO₄", "formula": "Ge19O76Si19", "method": "Quenched from the melt with the learned potential PET-MAD, which also gave the vibrations, and relaxed with its cell in r²SCAN (our DFT code). The gap with vibrations is from one snapshot, so its difference from the gap at rest is noisy. A gap is at Γ. It passes over one filled level for every 20 anions, and up to as many empty ones that are spread over fewer than ten atoms. The optical permittivity is from r²SCAN in VASP.", "check_against_measurements": {"summary": "Barriers for holes were compared with 18 photoemission values from three groups, mostly of simple oxides on GaN. A change of insulator within one group's values was 0.63 eV off, against 1.03 eV for predicting no change, but among the metal oxides alone it was hardly better than predicting no change. Barriers for electrons failed the same check (1.6 eV off, no better than no change), and oxynitrides, the interface's own dipole and the other properties are unchecked.", "properties": {"barrier for holes": {"bar": "missed, with an error in a change of 0.63 eV, where 0.5 was allowed and predicting no change gives 1.03", "least_change_taken_as_resolved": "0.65 eV"}}, "failed": {"barrier for electrons": "an error in a change of 1.63 eV, against a bar of 0.50 and 1.60 for predicting no change"}}, "known_limit": "Against 12 measured cases on GaN and SiC, ten of this method's conduction edges were within about 0.8 eV, as often high as low. MgO's was about 3 eV too low, and that of an oxide of Al and Ti 1.5 eV too high. So a change in the barrier for electrons between insulators was no better than predicting none.", "caveats": ["By our own rule, a cell is partly crystallised if its cations' strongest Bragg peak is over half a perfect crystal's. Glassy ones have 0.15 to 0.4 of it, and some lie between.", "The hybrid's gaps of these glasses can miss those of real films by about 2 eV either way. Silica's is 9.9 eV against a measured 8.9 (Afanas'ev and Stesmans, 2000), and MgO's barriers on GaN are 2.3 eV for holes and 0.1 for electrons, against a measured 1.2 and 2.8 (Supardan and colleagues, 2019)."], "quench_ps": 13.8, "partly_crystallised": false, "density_g_cm3": 3.048, "optical_permittivity_zz": 2.398, "gap_ev": {"r2scan": 4.102, "hse06": 5.345, "dielectric_dependent_pbe0": 7.94, "dielectric_dependent_pbe0_with_vibrations": 7.776}, "cations": {"Ge": {"anions_around": 4.0, "median_bond_angstrom": 1.749}, "Si": {"anions_around": 4.0, "median_bond_angstrom": 1.624}}, "largest_force_left_ev_angstrom": 0.022, "structure_from_learned_potential": {"lattice_angstrom": [[11.974, 0.0, 0.0], [0.0, 11.974, 0.0], [0.0, 0.0, 11.974]], "sites_fractional": [["O", 0.6715, 0.3275, 0.9048], ["Ge", 0.1621, 0.2512, 0.8871], ["O", 0.7313, 0.0951, 0.1644], ["O", 0.2876, 0.2459, 0.4178], ["Ge", 0.7216, 0.1866, 0.8871], ["O", 0.8347, 0.1772, 0.9798], ["O", 0.0377, 0.2338, 0.8034], ["O", 0.7322, 0.8462, 0.1882], ["Si", 0.1939, 0.5888, 0.2759], ["O", 0.0743, 0.6406, 0.2438], ["O", 0.1282, 0.2504, 0.0248], ["Ge", 0.382, 0.3579, 0.4358], ["O", 0.1736, 0.9791, 0.6165], ["Si", 0.3914, 0.7273, 0.221], ["O", 0.7958, 0.0583, 0.5252], ["O", 0.6753, 0.8575, 0.4062], ["Ge", 0.3028, 0.9662, 0.235], ["Si", 0.2976, 0.2231, 0.7424], ["O", 0.5174, 0.9742, 0.7159], ["Si", 0.8107, 0.8228, 0.0805], ["O", 0.3687, 0.0491, 0.5338], ["O", 0.2279, 0.0516, 0.1416], ["O", 0.1758, 0.5158, 0.3879], ["O", 0.8694, 0.7255, 0.8258], ["O", 0.9279, 0.4427, 0.4193], ["Si", 0.3599, 0.8223, 0.8714], ["O", 0.4101, 0.4057, 0.0875], ["O", 0.1265, 0.7937, 0.7256], ["Si", 0.1147, 0.6686, 0.6811], ["O", 0.4236, 0.2003, 0.6997], ["O", 0.4197, 0.4174, 0.3088], ["Si", 0.5573, 0.7873, 0.4119], ["O", 0.1991, 0.6382, 0.5782], ["O", 0.3843, 0.6997, 0.8091], ["O", 0.7765, 0.3027, 0.2016], ["O", 0.7423, 0.6843, 0.6507], ["O", 0.5838, 0.0939, 0.5373], ["Ge", 0.8514, 0.0747, 0.082], ["Si", 0.2063, 0.5165, 0.5195], ["O", 0.8807, 0.9844, 0.3041], ["O", 0.141, 0.2599, 0.2354], ["Si", 0.3366, 0.5202, 0.0885], ["Si", 0.9039, 0.9955, 0.5756], ["O", 0.2579, 0.7702, 0.9505], ["Ge", 0.9926, 0.7571, 0.2432], ["Ge", 0.5776, 0.9402, 0.8435], ["O", 0.5624, 0.2436, 0.2032], ["O", 0.4077, 0.6323, 0.1241], ["O", 0.7373, 0.7324, 0.0132], ["O", 0.8, 0.4662, 0.0294], ["O", 0.8667, 0.4065, 0.8359], ["Ge", 0.5036, 0.3773, 0.1953], ["O", 0.8218, 0.5284, 0.2522], ["O", 0.2901, 0.681, 0.3001], ["Si", 0.6901, 0.2029, 0.2354], ["Ge", 0.1202, 0.1537, 0.1361], ["O", 0.1538, 0.5949, 0.7899], ["O", 0.5054, 0.7425, 0.2941], ["O", 0.0979, 0.0033, 0.8042], ["Ge", 0.1512, 0.2136, 0.3727], ["Ge", 0.2641, 0.6391, 0.8757], ["O", 0.1104, 0.4449, 0.5826], ["Ge", 0.7897, 0.8667, 0.3188], ["Si", 0.0118, 0.9742, 0.3522], ["O", 0.7812, 0.602, 0.4595], ["O", 0.0995, 0.0772, 0.3441], ["O", 0.3271, 0.4559, 0.5295], ["O", 0.8712, 0.8877, 0.6513], ["O", 0.5791, 0.6833, 0.4966], ["O", 0.6334, 0.0689, 0.8961], ["O", 0.2544, 0.3401, 0.8059], ["O", 0.0711, 0.8762, 0.2779], ["Si", 0.6369, 0.3768, 0.5115], ["Ge", 0.7505, 0.4409, 0.1611], ["O", 0.6596, 0.8215, 0.8173], ["O", 0.8342, 0.9431, 0.0205], ["O", 0.3517, 0.8462, 0.1663], ["O", 0.986, 0.9448, 0.4811], ["O", 0.7965, 0.1898, 0.7615], ["Si", 0.8104, 0.4961, 0.3828], ["O", 0.6094, 0.4741, 0.1709], ["Ge", 0.9997, 0.3737, 0.5234], ["Ge", 0.9057, 0.2881, 0.7599], ["O", 0.2597, 0.1438, 0.8495], ["Ge", 0.732, 0.7029, 0.8719], ["O", 0.3043, 0.9091, 0.7842], ["Ge", 0.8739, 0.7448, 0.6817], ["O", 0.6959, 0.1684, 0.3649], ["O", 0.2884, 0.5277, 0.9629], ["O", 0.701, 0.4134, 0.396], ["O", 0.5118, 0.3266, 0.4939], ["Si", 0.7544, 0.4404, 0.9045], ["O", 0.8858, 0.7575, 0.3441], ["O", 0.048, 0.2505, 0.4652], ["Si", 0.6991, 0.1477, 0.4979], ["O", 0.6401, 0.4901, 0.588], ["O", 0.4671, 0.8714, 0.4654], ["O", 0.9071, 0.3423, 0.6269], ["O", 0.9886, 0.0896, 0.1327], ["Si", 0.3836, 0.9704, 0.4258], ["O", 0.2014, 0.1991, 0.6475], ["O", 0.9668, 0.0996, 0.6366], ["Ge", 0.1037, 0.0942, 0.6835], ["O", 0.2651, 0.9227, 0.3744], ["O", 0.4202, 0.031, 0.3055], ["Ge", 0.4739, 0.0803, 0.6282], ["O", 0.4675, 0.8855, 0.9257], ["O", 0.9855, 0.6604, 0.6369], ["O", 0.6971, 0.5579, 0.8595], ["Si", 0.179, 0.9154, 0.7361], ["O", 0.9316, 0.7695, 0.1124], ["O", 0.2319, 0.51, 0.1737], ["Si", 0.6828, 0.6154, 0.5508], ["O", 0.7066, 0.2702, 0.5577]]}, "structure_after_r2scan": {"lattice_angstrom": [[11.661, -0.119, -0.129], [-0.119, 11.555, -0.017], [-0.129, -0.017, 12.654]], "sites_fractional": [["O", 0.6692, 0.3304, 0.9014], ["Ge", 0.1778, 0.2526, 0.8918], ["O", 0.728, 0.0922, 0.1654], ["O", 0.274, 0.2562, 0.4095], ["Ge", 0.7238, 0.1892, 0.8856], ["O", 0.829, 0.1875, 0.9861], ["O", 0.0469, 0.2399, 0.817], ["O", 0.7244, 0.8412, 0.1811], ["Si", 0.186, 0.5868, 0.2837], ["O", 0.0627, 0.6294, 0.2436], ["O", 0.1521, 0.2574, 0.0247], ["Ge", 0.383, 0.3616, 0.4293], ["O", 0.1848, 0.962, 0.6197], ["Si", 0.3842, 0.7334, 0.2243], ["O", 0.8062, 0.0509, 0.5137], ["O", 0.6711, 0.8631, 0.3952], ["Ge", 0.3045, 0.9815, 0.2429], ["Si", 0.3114, 0.2273, 0.7505], ["O", 0.5133, 0.9757, 0.7123], ["Si", 0.8047, 0.8239, 0.0792], ["O", 0.3699, 0.0652, 0.5311], ["O", 0.235, 0.0716, 0.1525], ["O", 0.1702, 0.5249, 0.397], ["O", 0.8708, 0.7296, 0.8167], ["O", 0.9185, 0.4549, 0.4403], ["Si", 0.3612, 0.8035, 0.8735], ["O", 0.4022, 0.4021, 0.1013], ["O", 0.1126, 0.7795, 0.7324], ["Si", 0.1136, 0.6493, 0.6883], ["O", 0.4372, 0.207, 0.7023], ["O", 0.4297, 0.4274, 0.3136], ["Si", 0.55, 0.7915, 0.4104], ["O", 0.2028, 0.6353, 0.5911], ["O", 0.388, 0.6697, 0.8315], ["O", 0.7813, 0.3015, 0.2076], ["O", 0.7406, 0.6794, 0.6414], ["O", 0.5937, 0.0853, 0.5415], ["Ge", 0.8473, 0.0835, 0.0832], ["Si", 0.2117, 0.5188, 0.5201], ["O", 0.8774, 0.9869, 0.3017], ["O", 0.1231, 0.2802, 0.2335], ["Si", 0.3222, 0.5156, 0.1029], ["Si", 0.9169, 0.9881, 0.5624], ["O", 0.2514, 0.7605, 0.9459], ["Ge", 0.9862, 0.753, 0.2375], ["Ge", 0.5727, 0.9404, 0.8348], ["O", 0.5599, 0.2429, 0.2101], ["O", 0.3941, 0.6363, 0.1307], ["O", 0.7325, 0.7385, 0.0021], ["O", 0.7999, 0.4667, 0.0347], ["O", 0.8746, 0.4144, 0.8489], ["Ge", 0.5039, 0.3815, 0.2021], ["O", 0.8295, 0.5276, 0.2574], ["O", 0.2802, 0.6897, 0.2993], ["Si", 0.6896, 0.1989, 0.2395], ["Ge", 0.1224, 0.1708, 0.1362], ["O", 0.1532, 0.5733, 0.7917], ["O", 0.5002, 0.7421, 0.2976], ["O", 0.1084, 0.999, 0.7949], ["Ge", 0.1328, 0.2288, 0.3633], ["Ge", 0.2565, 0.6177, 0.8869], ["O", 0.1223, 0.432, 0.5773], ["Ge", 0.7814, 0.8657, 0.307], ["Si", 0.0114, 0.9735, 0.3458], ["O", 0.7662, 0.614, 0.4466], ["O", 0.094, 0.0856, 0.3326], ["O", 0.3395, 0.4665, 0.5194], ["O", 0.8874, 0.8768, 0.635], ["O", 0.568, 0.6894, 0.4965], ["O", 0.6295, 0.0699, 0.8914], ["O", 0.2712, 0.3466, 0.8133], ["O", 0.0697, 0.8757, 0.2717], ["Si", 0.6376, 0.371, 0.4987], ["Ge", 0.7566, 0.4424, 0.1624], ["O", 0.6574, 0.8212, 0.8064], ["O", 0.8317, 0.9477, 0.024], ["O", 0.3508, 0.859, 0.175], ["O", 0.9973, 0.9422, 0.4692], ["O", 0.8055, 0.191, 0.7709], ["Si", 0.8056, 0.5025, 0.3813], ["O", 0.6129, 0.4792, 0.1698], ["Ge", 0.9934, 0.3726, 0.5311], ["Ge", 0.9161, 0.2976, 0.7716], ["O", 0.2757, 0.1433, 0.8514], ["Ge", 0.7336, 0.7089, 0.8684], ["O", 0.3106, 0.8814, 0.7784], ["Ge", 0.8765, 0.7343, 0.679], ["O", 0.6941, 0.1567, 0.3613], ["O", 0.2594, 0.5171, 0.987], ["O", 0.6937, 0.4128, 0.3871], ["O", 0.5105, 0.3107, 0.485], ["Si", 0.7578, 0.4439, 0.9121], ["O", 0.8789, 0.7544, 0.332], ["O", 0.0284, 0.2525, 0.4556], ["Si", 0.7056, 0.1396, 0.4883], ["O", 0.6369, 0.4859, 0.5726], ["O", 0.4613, 0.8787, 0.4616], ["O", 0.917, 0.3483, 0.6432], ["O", 0.9899, 0.0985, 0.1271], ["Si", 0.3816, 0.9854, 0.4269], ["O", 0.2125, 0.2008, 0.6578], ["O", 0.9803, 0.0955, 0.6264], ["Ge", 0.118, 0.0847, 0.6773], ["O", 0.26, 0.9378, 0.3728], ["O", 0.4245, 0.0478, 0.3151], ["Ge", 0.4792, 0.0861, 0.6254], ["O", 0.4701, 0.8787, 0.9199], ["O", 0.9811, 0.633, 0.6441], ["O", 0.6981, 0.5597, 0.8636], ["Si", 0.1824, 0.8994, 0.7352], ["O", 0.9259, 0.7648, 0.1117], ["O", 0.2269, 0.4998, 0.193], ["Si", 0.6761, 0.6182, 0.5417], ["O", 0.7202, 0.2688, 0.5405]]}, "run_times": ["r²SCAN and HSE06 on the channel's crystal in our DFT code (8 atoms): 8 s on 16 vCPUs (Intel Xeon).", "melt, quench and vibrations of the glass with PET-MAD, 6 runs (114 atoms): 1,034 to 2,218 s each on 4 vCPUs (AMD EPYC, Intel Xeon).", "r²SCAN relaxation of the glass in our DFT code, 6 runs (114 atoms): 96 to 491 s each on 16 vCPUs (AMD EPYC).", "levels of the glass in our DFT code, once with HSE06 and twice with dielectric-dependent PBE0, 6 runs (114 atoms): 272 to 315 s each on 16 vCPUs (AMD EPYC).", "melt and quench of the insulator on the channel with PET-MAD, 10 runs (288 atoms): 1,221 to 1,894 s each on 16 vCPUs (AMD EPYC, Intel Xeon).", "r²SCAN relaxation of the stack in our DFT code, 10 runs (384 atoms): 221 to 1,138 s each on 16 vCPUs (AMD EPYC, Intel Xeon)."]}